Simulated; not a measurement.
{"formula": "Ba3(PO4)2", "space_group": "R-3m", "property": "surface energy and band edges", "of": {"face": "(0 1 -1 2)", "termination": "BaO, with O at 0.42 Å beneath it as cut"}, "method": {"name": "r²SCAN on a slab, with HSE06 for the band edges that are marked so", "program": "dft", "known_error": "In our tests on ten faces, ionisation energies were on average 0.4 eV off in HSE06 and 0.8 in r²SCAN, and up to 1.1 and 1.7 too low (MgO), and seven faces' affinities 0.3 and 0.4 eV off on average, and up to 0.9 and 1.2; the surface energy is untested."}, "notes": ["The band edges are the crystal's own, and leave out the face's states in the gap.", "The cut breaks 27.6 Ba–O (2.65 to 3.24 Å) bonds per nm², for the two new faces together.", "The slab is bare and stoichiometric. A learned potential (PET-OMat) chose its cut and starting positions, from which r²SCAN relaxed it, with its middle held. A reconstruction may have been missed.", "The remaining notes are on the crystal's structure and ground state.", "The gap in r²SCAN is typically 20 to 30% too narrow, by our tests."], "structure": {"cell": {"a": 5.613, "c": 21.063}, "sites": [["Ba", "3a", 0, 0, 0], ["Ba", "6c", 0, 0, 0.2088], ["P", "6c", 0, 0, 0.4075], ["O", "6c", 0, 0, 0.3345], ["O", "18h", 0.1501, 0.8499, 0.5674]], "relaxed_in": "r²SCAN", "starting_structure": "a measured one from the Crystallography Open Database", "slab": {"atoms": 65, "thickness_A": 22.1, "surface_cell": {"a": 5.61, "b": 7.73, "gamma": 90.0}}}, "values": {"surface_energy_J_per_m2": 0.82, "ionisation_energy_eV": 5.52, "electron_affinity_eV": -0.41, "ionisation_energy_hse06_eV": 6.31, "electron_affinity_hse06_eV": -0.69, "filled_surface_states_above_valence_top_eV": 0.68, "tensile_surface_stress_averaged_over_directions_N_per_m": 1.7, "outer_atoms_move_out_from_slab_middle_A": {"Ba": -0.23, "O": 0.1}}, "ground_state": {"method": "r²SCAN", "program": "dft", "energy_above_hull_meV_per_atom": 0, "magnetic_order": "none"}, "notes_on_the_results": {"notes": ["The slab's lowest empty level lies 1.0 eV below the crystal's conduction band. It isn't counted as a state of the face, since it is bound by under 0.7 eV, if at all, and so probably spreads into the vacuum."]}, "run_times": {"this_property": ["The learned potential PET-OMat, first guess at the structure, which DFT may not use (13 atoms): 10 s on 4 vCPUs (AMD EPYC).", "The learned potential PET-OMat, screening and relaxations of candidate slabs, 3 runs (at most 128 atoms): from 1.9 min (1 face) to 8.9 min (12 faces) on 16 vCPUs, summing to 13 min.", "r²SCAN relaxation in a fixed cell (26 atoms, 9 k-points, cell with vacuum, 5 steps): 19 s on 4 vCPUs (AMD EPYC).", "r²SCAN relaxation in a fixed cell, 5 runs (9 k-points, cell with vacuum): from 10 s (39 atoms, 2 steps) to 36 s (78 atoms, 6 steps) on 16 vCPUs (AMD EPYC), summing to 2.0 min.", "r²SCAN single point, 7 runs: from 8 s (13 atoms, 4×4×4 k-mesh) to 29 s (39 atoms, 6 k-points, cell with vacuum) on 4 vCPUs (AMD EPYC), summing to 1.8 min.", "r²SCAN single point, 5 runs (cell with vacuum): from 15 s (39 atoms, 12 k-points) to 35 s (78 atoms, 8 k-points) on 16 vCPUs (AMD EPYC), summing to 2.0 min.", "r²SCAN single point with band energies, 3 runs (cell with vacuum): from 17 s (39 atoms, 16 k-points, bands at 12 k-points) to 62 s (78 atoms, 8 k-points, bands at 18 k-points) on 16 vCPUs (AMD EPYC), summing to 2.2 min.", "r²SCAN single point with band energies, 2 runs (13 atoms, bands at 1 k-point): 6 s (36 k-points) and 7 s (49 k-points) on 4 vCPUs (AMD EPYC).", "HSE06 single point with band energies (13 atoms, 36 k-points, bands at 4 k-points): 15 s on 16 vCPUs (AMD EPYC).", "HSE06 single point, 3 runs (cell with vacuum): from 97 s (26 atoms, 9 k-points) to 41 min (52 atoms, 9 k-points) on 16 vCPUs (AMD EPYC), summing to 48 min.", "Together these used 18 vCPU-hours.", "These runs were for 3 cuts of its faces together."]}}